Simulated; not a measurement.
{"formula": "MnS", "space_group": "Fm-3m", "property": "the elastic constants, and the bulk, shear and Young's moduli, in a hybrid", "method": {"name": "small strains in a hybrid, starting from the crystal as relaxed in PBE0", "program": "dft", "run_in": "PBE0", "as_run": ["The DFT code strained the relaxed crystal in PBE0. Its stresses aren't corrected for its coarse k-mesh, since r²SCAN may not hold this insulator's state."], "in_general": "The crystal is strained slightly along each independent direction, in the hybrid that relaxed it and its own magnetic order. Each cell's atoms are relaxed on a coarse k-mesh, and r²SCAN's change of stress on a fine one corrects for that, except in a magnetic or correlated insulator, or where a strain nearly closes r²SCAN's gap. The moduli are Hill's means at 0 K. The DFT code relaxes the crystal and each strained cell's atoms, and gives the stresses. Our own scripts combine them and fit the constants."}, "notes": ["The DFT code strained the relaxed crystal in PBE0. Its stresses aren't corrected for its coarse k-mesh, since r²SCAN may not hold this insulator's state."], "structure": {"cell": {"a": 5.206}, "sites": [["Mn", "4a", 0, 0, 0], ["S", "4b", 0.5, 0.5, 0.5]], "relaxed_in": "PBE0", "starting_structure": "a measured one from the Crystallography Open Database"}, "values": {"bulk_modulus_in_GPa": 83, "shear_modulus_in_GPa": 47, "Young's_modulus_in_GPa": 119}, "notes_on_the_results": {"notes": ["Elastic constants in GPa (atoms relaxed under strains of about 1%, averaged over magnetic domains): C₁₁ = 147, C₁₂ = 51.5, C₄₄ = 46.5.", "A polycrystal, by Hill's mean: bulk modulus 83.5 GPa, shear modulus 47.0 GPa, Young's modulus 119 GPa, Poisson's ratio 0.26."]}, "run_times": {"this_calculation": ["PBE0 relaxation in a fixed cell for the elastic constants, 5 runs (4 atoms, 108 k-points, spin-polarised, 1 step): 21 to 38 s each on 16 vCPUs, summing to 2.3 min."]}}